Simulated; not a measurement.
{"kind": "the pinning of a ferroelectric domain wall by a point defect", "material": "Hf₀.₅Zr₀.₅O₂ (ordered, in planes that alternate along a)", "phase": "the polar orthorhombic phase (Pca2₁), with its long axis a, its polar and spacer layers of oxygen stacked along b, and its polar axis c. Its non-polar parent is taken as the cubic fluorite", "condition": "on its own relaxed lattice", "wall": "head-to-tail 90° wall on (011), a twin that exchanges b and c, by the operation (a,c,b)", "domains": "B is A under the operation (a,c,b) about a cation's site of the cubic fluorite. The tetragonal pattern is the oxygen columns' alternating shift along a.", "route": "As the wall moves, each oxygen stays within its own tetrahedron of cations.", "defect": "Al in place of Hf paired with a vacancy of O, with a charge of +1", "site": "at (0, 0, 0) and (0.25, −0.25, −0.25) of the non-polar parent's cell. The oxygen's site has 3 cation neighbours in A and 3 in B", "method": "Plane-wave PAW DFT at 0 K, with no applied field and no zero-point energy, in our DFT code, whose builds are named with the runs below. The main method is r²SCAN+rVV10, on whose forces the structures were relaxed. The periodic cell has 264 sites and two walls, and is 39 Å long. Its vectors are held at the clean cell's, midway through a step. The defect repeats every 8.9 Å along the wall, one to 75 Å², and every energy is for that area. A uniform background balances its charge, with no correction. Its images make a charged sheet, whose field can attract a wall that is more polarisable than a domain. One wall was put at 4 places, 3.6 Å apart. At each, the defect began on its own site, wherever the switching had carried that, and its diffusion wasn't searched. Deep in a domain the defect lies 11.9 Å or more from either wall. Each time DFT relaxed it, the learned potential PET-MAD then relaxed 11 shaken copies, and DFT tried the lowest other forms that it found, and those from the wall's other places, if any. PET-MAD also relaxed up to 26 starts each time with one nearby oxygen moved by about 1 Å. DFT tried up to three low forms from those, and any like forms from the other places, short of a hop, which lowered none of the structures. Switching carries one part of the defect along, and a wall that leaves it behind wasn't calculated. A wall's stated distance leaves out any slide or lean of under a fifth of a step. At its lowest place, the host's moves and any empty site count from a clean cell whose wall lies only about there, which can shift them by 0.1 Å or more. A climbing elastic band joins each place to the next. It began on the clean wall's path, and on another too where PET-MAD found a lower one from other orders of the moving rows. The values in r²SCAN, PBEsol, LDA and HSE06 are single points on the main method's structures, stretched to each one's own lattice, which tend to agree better than separate relaxations would. Our DFT code's energies are on a shifted 2×2×1 k-mesh, at a cutoff of 540 eV (510 in HSE06). Its search for lower electronic states was on for each of those points, which were closed shells, without spin.", "numerical_checks": "For 55 cases in AlN, GaN and ZnO, a cell of 1.5 or 2 times the area, with longer columns, changed 54 bindings by 0.012 eV on average (7% of their mean size, and 0.15 eV at most, though some under 0.04 eV rose by half or more), and one by 0.22 eV, or 46% (GaN's N vacancy with a charge of +3, which took another form in the wider cell). But the barrier through the defect, less the clean wall's, fell in 46 of the 47 that have one, on average by about 100% of its mean size, and in nine enough to change its sign. For three defects in PbTiO₃, at 2.25 times the area, those two changes were 27% and 87%. For six at HfO₂'s Pbca wall, at twice the area, they were 7% and 104%, and for a charged vacancy the second changed sign. At another of HfO₂'s (010) walls three bindings fell by 8 to 38%, most for a charged vacancy that had held the wall partway through a step. So barriers, and such bindings, hold only for the cell that is named. Other walls of fluorites, and the niobates, hadn't been compared so. In 16 cases VASP's bindings on the same structures differed by 4% on average. Three times as many shaken copies changed none of 15 defects in AlN, HfO₂ and PbTiO₃ by over 1 meV, but shakes can miss a lower form altogether. Only fluorites can have had such starts, and the method says if they did. ", "series": ["The head-to-tail 90° wall on (011), a twin that exchanges b and c, by the operation (a,c,b), moving so that each oxygen stays within its own tetrahedron of cations, in Hf₀.₅Zr₀.₅O₂ (ordered, in planes that alternate along a), on its own relaxed lattice, with a defect at (0, 0, 0) and (0.25, −0.25, −0.25) of the non-polar parent's cell, in a supercell of 264 sites, changing the defect", "The head-to-tail 90° wall on (011), a twin that exchanges b and c, by the operation (a,c,b), moving so that each oxygen stays within its own tetrahedron of cations, with Al in place of a cation paired with a vacancy of O, with a charge of +1, at (0, 0, 0) and (0.25, −0.25, −0.25) of the non-polar parent's cell, in a supercell of 264 sites, changing the crystal"], "lab_check": "No measured wall energy, barrier or binding energy was found for HfO₂ or ZrO₂, so these values are unchecked. Of the first twelve 180° walls calculated in Hf₀.₅Zr₀.₅O₂, the main method's lowest is the one that is locally Pbca, which is the one that has been imaged (PMC8814215). That is a weak test, since earlier calculations agree. A preprint's line scans find more La at two of HfO₂'s walls than in the domains (arXiv:2603.15041), and our mark, set beforehand, was that La paired with a vacancy binds by over 0.05 eV at more than half of the walls. It does so at four of the six that were calculated, one of them by only 0.07 eV, and the other two give no binding, since the vacancy hops. That too is weak, as it tests only a sign, and our rule for telling a hop was settled after those runs.", "doubts": ["Some of these results are doubtful; see the notes after them."], "frame": "The wall lies in the xy plane, with the domain A above it and B below, and a step moves it upwards, so that B grows. From the non-polar parent, A's cations are shifted against its anions towards +x, and B's towards −x, and at a 90° wall both towards +z as well. A row is a line of atoms along x.", "meanings": "The binding energy is how far the lowest of the wall's places lies below the defect deep in the domain that it prefers. It's about zero or negative for a defect that repels the wall. It's counted from the named site, and another may be far lower even in a domain. The highest climb is the largest rise from any place to a later one as the wall passes, where steps beyond those calculated are taken to have the clean barrier.", "binding_energy_eV": {"r²SCAN+rVV10": 0.777, "r²SCAN": 0.775, "PBEsol": 0.7, "LDA": 0.706, "HSE06": 0.805}, "energy_deep_in_B_less_that_deep_in_A_eV": {"r²SCAN+rVV10": 0.0, "r²SCAN": 0.0, "PBEsol": 0.0, "LDA": 0.0, "HSE06": 0.0}, "clean_wall's_barrier_eV": {"r²SCAN+rVV10": 0.067, "r²SCAN": 0.054, "PBEsol": 0.068, "LDA": 0.088, "HSE06": 0.041}, "highest_climb_to_pass_the_defect_upwards_and_downwards_eV": {"r²SCAN+rVV10": [0.844, 0.844], "r²SCAN": [0.829, 0.829], "PBEsol": [0.768, 0.768], "LDA": [0.795, 0.795], "HSE06": [0.846, 0.846]}, "agreement": "The methods agree on the sign of the defect's binding energy to the wall, and span 13% of the largest value. The methods agree on the sign of the highest climb to pass the defect, in the harder direction, less the clean wall's barrier, and span 13% of the largest value.", "as_the_wall_passes": {"states": ["defect deep in A", "wall 1.1 Å below the pair's middle", "defect deep in B"], "energies_eV": {"r²SCAN+rVV10": [0.0, -0.777, 0.0], "r²SCAN": [0.0, -0.775, 0.0], "PBEsol": [0.0, -0.7, 0.0], "LDA": [0.0, -0.706, 0.0], "HSE06": [0.0, -0.805, 0.0]}}, "in_r²SCAN+rVV10": {"clean_wall_energy_mJ_per_m2": 290, "single_domain": {"lattice_Å": {"a": 5.251, "b": 5.039, "c": 5.063}, "change_of_polarisation_as_the_wall_passes_by_Berry_phases_µC_per_cm2": 76.5}, "deep_in_A": {"Al in place of Hf": {"distances_to_the_nearest_counter_ions_Å": [1.86, 1.88, 1.93, 2.02, 2.16, 2.17, 3.31, 3.33], "Bader_charge": 2.59}, "a vacancy of O": {"distances_of_the_nearest_counter_ions_from_the_empty_site_Å": [2.25, 2.41, 2.43, 3.23]}, "from_the_first_part_to_the_second_Å": [-0.6, 0.62, -2.27], "furthest_move_of_a_host_atom": "O, by 0.37 Å"}, "deep_in_B": {"Al in place of Hf": {"distances_to_the_nearest_counter_ions_Å": [1.86, 1.88, 1.93, 2.03, 2.15, 2.18, 3.31, 3.33], "Bader_charge": 2.59}, "a vacancy of O": {"distances_of_the_nearest_counter_ions_from_the_empty_site_Å": [2.25, 2.41, 2.43, 3.23]}, "from_the_first_part_to_the_second_Å": [0.6, 0.62, -2.27], "furthest_move_of_a_host_atom": "O, by 0.38 Å"}, "at_the_lowest_of_the_wall's_places": {"Al in place of Hf": {"distances_to_the_nearest_counter_ions_Å": [1.8, 1.83, 1.83, 1.9, 2.37, 2.54, 3.24, 3.25], "Bader_charge": 2.58}, "a vacancy of O": {"distances_of_the_nearest_counter_ions_from_the_empty_site_Å": [2.3, 2.55, 2.71, 2.72]}, "from_the_first_part_to_the_second_Å": [-0.06, 0.98, -2.35], "furthest_move_of_a_host_atom": "O, by 0.33 Å"}}, "from_the_last_filled_level_to_the_first_empty_one_on_the_k-mesh_deep_in_A_deep_in_B_and_at_the_lowest_place_eV": {"about": "The charged sheet bends the bands across this cell, which can narrow these by 1 eV or more, and in a squat cell its images can widen them. So they're neither the crystal's gap nor a lone defect's level.", "r²SCAN+rVV10": [3.92, 3.92, 4.17], "HSE06": [5.01, 5.02, 5.27], "with_the_walls_and_no_defect": {"r²SCAN+rVV10": 4.63, "HSE06": 5.75}}, "structure_in_r²SCAN+rVV10": {"about": "The atoms within 3.9 Å of the first-named part of the defect at the lowest of the wall's places, in Å from it.", "atoms": ["Al 0.000 0.000 0.000", "O 1.425 -0.639 -0.897", "O -1.521 -0.866 -0.545", "O -0.102 1.182 1.399", "O 0.144 -1.372 1.308", "O 1.301 1.889 -0.593", "O -1.838 1.669 -0.517", "Hf 0.102 -0.054 3.119", "Zr -1.724 -2.365 1.330", "O -0.163 -1.591 -2.818", "O -1.882 -0.618 2.581", "Zr 1.744 2.572 1.363", "Hf 3.361 -0.014 -0.498", "O 3.088 0.874 1.254", "Hf -3.434 0.017 -0.466", "O 1.278 -3.285 -0.429", "Zr 1.776 -2.695 1.504", "Zr -1.774 2.849 1.264", "Zr 1.603 -2.477 -2.205", "O 1.982 -1.085 3.024", "Zr -1.861 -2.595 -2.197"]}, "notes_on_the_results": {"doubts": ["The potential steps by 0.17 V at the wall, and the periodic cell distorts that, which can move this charged defect's energies by about 0.08 eV.", "At 3 of its places the flat wall was no minimum, and all or part of it moved with no barrier.", "The wall rested on only one side of the defect, so no band passes it, and the highest climb is only an estimate from the clean barrier."]}, "run_times": ["r²SCAN+rVV10 relaxation of the unit cell in our DFT code, with starts or steps proposed by the learned potential PET-MAD, and its Berry phases (12 atoms): 67 s on 8 vCPUs (AMD EPYC).", "r²SCAN+rVV10 relaxations and elastic bands of a clean wall in our DFT code, with starts or steps proposed by the learned potential PET-MAD and a rough term for long-range fields (132 atoms): 2,234 s on 16 vCPUs (AMD EPYC).", "r²SCAN+rVV10 single points in our DFT code, with a search for lower electronic states, 3 runs (132 to 264 atoms): 2,097 to 3,320 s each on 16 vCPUs (Intel Xeon).", "r²SCAN+rVV10 relaxations and elastic bands of the clean wall in the defect's cell, in our DFT code, with starts or steps proposed by the learned potential PET-MAD (264 atoms): 5,645 s on 32 vCPUs (Intel Xeon).", "r²SCAN+rVV10 relaxations of the defect with the wall at one place, in our DFT code, with starts or steps proposed by the learned potential PET-MAD, 6 runs (263 atoms): 640 to 3,373 s each on 16 vCPUs (AMD EPYC, Intel Xeon).", "r²SCAN+rVV10 relaxations in our DFT code, where the defect's forms at the wall's places differed, from each other's (263 atoms): 5,948 s on 16 vCPUs (Intel Xeon).", "a search by the learned potential PET-MAD for forms of the defect with one anion moved far, and r²SCAN+rVV10 relaxations in our DFT code of any low ones, 6 runs: 280 to 402 s each on 16 vCPUs (AMD EPYC, Intel Xeon).", "r²SCAN relaxation of the unit cell in our DFT code, with starts or steps proposed by the learned potential PET-MAD, and its Berry phases (12 atoms): 382 s on 8 vCPUs (Intel Xeon).", "r²SCAN single points in our DFT code, with a search for lower electronic states, 2 runs (263 to 264 atoms): 1,009 to 1,920 s each on 16 vCPUs (AMD EPYC).", "PBEsol relaxation of the unit cell in our DFT code, with starts or steps proposed by the learned potential PET-MAD, and its Berry phases (12 atoms): 91 s on 8 vCPUs (AMD EPYC).", "PBEsol single points in our DFT code, with a search for lower electronic states, 2 runs (263 to 264 atoms): 284 to 416 s each on 16 vCPUs (AMD EPYC).", "LDA relaxation of the unit cell in our DFT code, with starts or steps proposed by the learned potential PET-MAD, and its Berry phases (12 atoms): 161 s on 8 vCPUs (Intel Xeon).", "LDA single points in our DFT code, with a search for lower electronic states, 2 runs (263 to 264 atoms): 227 to 632 s each on 16 vCPUs (AMD EPYC).", "HSE06 relaxation of the unit cell in our DFT code, with starts or steps proposed by the learned potential PET-MAD (12 atoms): 289 s on 8 vCPUs (Intel Xeon).", "HSE06 single points in our DFT code, with a search for lower electronic states, 2 runs (263 to 264 atoms): 5,023 to 8,632 s each on 32 vCPUs (AMD EPYC, Intel Xeon)."]}